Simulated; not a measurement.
{"formula": "K2Ag2PuS4", "space_group": "C2/m", "property": "relaxed structure and formation energy", "method": {"name": "r²SCAN", "program": "dft", "known_error": "On compounds of Pa to Cm in our tests, with or without rVV10, it missed over 50 measured formation enthalpies by 0.07 to 0.08 eV per atom and 147 volumes by 2.2% on average."}, "notes": ["A learned potential took the relaxation's first steps, and DFT finished it. No distortion of lower symmetry was looked for, except any that an order of spins or orbitals brings, so the crystal may be unstable against one.", "The values with spin–orbit coupling rest on a further run, with no atom moved and the spins started along c. All the others leave it out. With Pa to Cm we haven't tested the coupling's effect on the formation energy against measurement, and it can differ much between functionals and between programs.", "The hull is built from a list of measured and predicted phases of these elements, in the same method. Most of those were relaxed by a learned potential and then loosely by DFT, which in a few left the potential's cell as it was.", "In our tests the cohesive energies of 22 transition metals missed by 0.4 eV per atom on average, and a compound carries its elements' errors in proportion.", "In our tests the cohesive energies of Th to Cm missed by up to 1 eV per atom.", "The density takes Pu's mass number as 244.", "A label such as S1 counts that element's sites, in the structure's order.", "The formation energy is relative to bcc K, fcc Ag, distorted δ-Pu (not its usual form, antiferromagnetic in r²SCAN, unlike the real metal) and orthorhombic S₈.", "Our list of phases has no other structure of this formula, so none was compared.", "A partly filled 5f shell has several states in r²SCAN, and a calculation can end in one that is up to 0.1 eV per atom above the lowest, with another gap and another ranking of the magnetic orders.", "The moments on plutonium are the spins alone, without the orbital moment, which opposes the spin and is usually as large or larger. The real moments on plutonium, and their order, may be quite different, or they may vanish. With five 5f electrons plutonium's real moment is about 1 μB at most, and with six it is zero, so a larger spin here doesn't mean a larger real moment.", "Plutonium has no stable isotope, so this crystal is radioactive.", "r²SCAN can choose the wrong magnetic order, or give one to a crystal that really has none."], "caution": "Some of these results are doubtful; see the notes after them.", "values": {"formation_energy_eV_per_atom": -1.231, "energy_above_hull_meV_per_atom": 0, "cohesive_energy_eV_per_atom": 3.73, "band_gap_eV": 0.49, "gap_is_direct": false, "least_direct_gap_eV": 0.71, "density_g_per_cm3": 5.05, "volume_Å3_per_atom": 24.34, "magnetic_order": "antiferromagnetic", "kind_of_order_is_decided_in_this_method": false, "net_moment_μB_per_formula_unit": 0.0, "formation_energy_with_spin_orbit_eV_per_atom": -1.236, "band_gap_with_spin_orbit_eV": 0.39, "dimensions_of_bonding": 3, "is_polar": false, "nearest_neighbours_Å": {"Ag–S": 2.5, "Pu–S": 2.73, "K–S": 3.24}, "neighbours": {"K": "7 S at 3.24 to 3.49 Å", "Ag": "4 S (1 at 2.50, 2 at 2.59 and 1 at 2.68 Å) and 2 Ag at 2.87 Å [AgS₄ tetrahedron, angles 104 to 115°]", "Pu": "6 S (2 at 2.73 and 4 at 2.76 Å) [PuS₆ octahedron, angles 84 to 96°]", "S1": "3 Ag (2 at 2.59 and 1 at 2.68 Å), 1 Pu at 2.73 Å and 3 K (1 at 3.24 and 2 at 3.29 Å)", "S2": "1 Ag at 2.50 Å, 2 Pu at 2.76 Å and 4 K (2 at 3.38 and 2 at 3.49 Å)"}, "shortest_distances_of_other_pairs_Å": {"Ag–Pu": 3.43, "K–Ag": 3.57, "K–K": 3.82}, "lowest_mixture_of_other_formulas": [{"formula": "K2PuS3", "space_group": "C2/m", "share_of_atoms": 0.444, "formation_energy_eV_per_atom": -1.741, "structure_is_from": "Alexandria"}, {"formula": "KAg5S3", "space_group": "P-62c", "share_of_atoms": 0.333, "formation_energy_eV_per_atom": -0.406, "structure_is_from": "the Materials Project"}, {"formula": "KAgPuS3", "space_group": "Cmcm", "share_of_atoms": 0.222, "formation_energy_eV_per_atom": -1.414, "structure_is_by_analogy": true}], "energy_above_that_mixture_meV_per_atom": -8}, "structure": {"cell": {"a": 14.947, "b": 4.109, "c": 7.634, "beta": 110.82}, "sites": [["K", "4i", 0.1358, 0, 0.5665], ["Ag", "4i", 0.3198, 0, 0.02], ["Pu", "2a", 0, 0, 0], ["S", "4i", 0.1927, 0, 0.1945], ["S", "4i", 0.4912, 0, 0.2351]], "relaxed_in": "r²SCAN", "before_relaxation": {"source": "a calculated one from the Alexandria database", "space_group": "C2/m", "cell": {"a": 14.961, "b": 4.113, "c": 7.683, "beta": 110.56}, "sites": [["K", "4i", 0.1359, 0, 0.5662], ["Ag", "4i", 0.3216, 0, 0.02], ["Pu", "2a", 0, 0, 0], ["S", "4i", 0.1925, 0, 0.194], ["S", "4i", 0.4928, 0, 0.2339]]}}, "notes_on_the_results": {"notes": ["Through its 4 S, Ag shares edges with 2 Ag and 2 Pu, and corners with 2 Ag (Ag–S–Ag 105°) and 1 Pu. Through its 6 S, Pu shares edges with 4 Ag and 2 Pu, and corners with 2 Ag. That count leaves out K.", "The magnetic order is undecided, since the lowest states are too close to rank with confidence.", "Its gap is called direct or indirect in the zone of the magnetic cell, which is twice as large as the crystal's primitive cell and folds its bands. r²SCAN puts the filled 5f levels of plutonium too high and the empty ones too low, so the real gap may be much wider than r²SCAN's."]}, "run_times": {"relaxation_and_ground_state": ["The learned potential PET-OMat, first guess at the structure, which DFT may not use (9 atoms): 10 s on 4 vCPUs (AMD EPYC).", "r²SCAN single point, 7 runs (9 atoms, spin-polarised): from 33 s (96 k-points, light settings) to 82 s (98 k-points, light settings) on 4 vCPUs, summing to 7.5 min.", "r²SCAN single point, 10 runs (spin-polarised): from 21 s (9 atoms, 200 k-points) to 2.7 min (36 atoms, 36 k-points, light settings) on 16 vCPUs, summing to 7.8 min.", "r²SCAN relaxation (9 atoms, 96 k-points, spin-polarised, 7 steps): 1.7 min on 16 vCPUs (Intel Xeon).", "r²SCAN single point with band energies, 3 runs (18 atoms, spin-polarised): from 44 s (36 k-points, bands at 8 k-points) to 1.8 min (120 k-points, bands at 37 k-points) on 16 vCPUs (Intel Xeon), summing to 4.0 min.", "r²SCAN+SOC single point with band energies (18 atoms, 36 k-points, bands at 8 k-points): 7.3 min on 16 vCPUs (Intel Xeon).", "Together these used 6.1 vCPU-hours."]}}